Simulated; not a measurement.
{"material": "amorphous Si₅₄Al₂₉B₁₇ oxide", "family": "silicate glasses and oxynitrides", "design": {"base": "Si", "second": "B", "second_percent": 17, "third": "Al", "third_percent": 29, "fourth": null, "fourth_percent": 0, "nitrogen": 0}, "nominal_atomic_percent": {"Al": 10.47, "B": 6.14, "O": 63.9, "Si": 19.49}, "method": "One cell of this glass, which learned potentials quenched from the melt and DFT then relaxed. One cell's values scatter about the glass's. Springs kept the hot anions from pairing. So fast a quench leaves more disorder than a real glass has, and the composition may really crystallise or unmix. VASP then calculated the cells in r²SCAN+rVV10 at one k-point, without spin. A cell counts as relaxed if no force is over 0.15 eV/Å. A learned potential proposes how the ions follow a strain or a field, and directions in which it slides are pinned. That can leave one cell's modulus a fifth too high. The moduli are Voigt's averages, an upper bound. Neighbours are counted within 1.32 times the cation's usual distance to its three nearest anions, and their means are over the cations. The mean bond length averages each kind of bond's median. The formation energy is from the elements' crystals and molecules, whose runs had their own cutoff and k-meshes, with no correction. The electrons' responses are plain r²SCAN's. The spectrum is of independent electrons on a finer mesh, with the empty bands raised by HSE06's shift. Tauc's line is fitted where α is 30,000 to 200,000 per cm, and no gap is given where it ends well below the cells' lowest transitions. The index is at 633 nm, from ε∞ in a finite field, with that spectrum's dispersion.", "check_against_measurements": {"summary": "Against measurements on dense films and bulk glasses of oxides and oxynitrides, this method's mean error, and its root-mean-square error in a change, were: density 1% low and 5% (45 cases); Young's modulus 18% low and 21% (29 cases); index 1% high and 3% (34 cases); dielectric constant κ 3% low and 37% (76 cases); Tauc gap 13% low and 23% (31 cases, and 1 with no value). Over amorphous materials of all sorts, they were 1% high and 2% for 50 bond lengths, and 1% high and 13% for 53 coordination numbers. No formation energy or thermal conductivity was compared.", "properties": {"density": {"bar": "met", "least_change_taken_as_resolved": "12%"}, "Young's modulus": {"bar": "missed, with an error in a change of 21% (23% among films), against a bar of 11% and 64% for predicting no change", "least_change_taken_as_resolved": "26%"}, "refractive index": {"bar": "missed, with an error in a change of 4.1% among films, against a bar of 3.5% and 19% for predicting no change", "least_change_taken_as_resolved": "7%"}, "dielectric constant κ": {"bar": "missed, with an error in a change of 37% (45% among films), against a bar of 15% and 90% for predicting no change", "least_change_taken_as_resolved": "57%"}, "Tauc gap": {"bar": "missed, with an error in a change of 23%, against a bar of 9% and 39% for predicting no change", "least_change_taken_as_resolved": "26%"}, "mean bond length": {"bar": "missed, with an error in a change of 2.7% among films, against a bar of 2% and 22% for predicting no change", "least_change_taken_as_resolved": "4%"}, "mean coordination number": {"bar": "missed, with an error in a change of 13% (15% among films), against a bar of 10% and 69% for predicting no change", "least_change_taken_as_resolved": "17%"}}}, "atoms_in_the_cell": {"Al": 10, "B": 6, "O": 62, "Si": 19}, "density_g_per_cm3": 2.39, "youngs_modulus_gpa": 65.92, "mean_coordination": 3.914, "mean_bond_length_angstrom": 1.637, "formation_energy_ev_per_atom": -2.933, "bulk_modulus_gpa": 39.864, "shear_modulus_gpa": 26.919, "failures": [], "structure_from_the_learned_potential": {"cubic_cell_side_angstrom": 10.902, "positions_angstrom": {"Al": [[4.728, 8.884, 6.85], [2.42, 5.441, 8.762], [10.217, 8.295, 9.416], [6.172, 0.381, 10.156], [8.091, 4.788, 7.31], [8.245, 5.873, 10.462], [5.872, 0.463, 6.892], [0.892, 7.072, 6.497], [5.932, 1.827, 3.791], [8.968, 5.818, 2.707]], "B": [[9.925, 3.801, 1.033], [3.975, 0.501, 5.357], [8.155, 7.394, 7.861], [1.168, 3.414, 2.53], [10.892, 6.079, 9.074], [4.505, 4.121, 7.922]], "O": [[0.152, 10.43, 7.675], [7.022, 4.633, 10.424], [7.378, 1.19, 7.158], [0.633, 9.336, 10.096], [3.011, 0.663, 4.443], [3.323, 8.497, 0.762], [1.172, 6.98, 0.918], [4.014, 10.43, 6.314], [3.442, 5.638, 4.561], [5.14, 1.308, 5.438], [0.493, 5.873, 5.318], [3.348, 4.016, 8.569], [6.983, 8.826, 4.365], [0.332, 3.181, 5.142], [8.728, 8.424, 8.492], [2.484, 6.333, 7.074], [0.607, 1.548, 9.469], [1.517, 1.635, 7.011], [1.826, 2.221, 2.616], [7.802, 7.48, 6.523], [7.328, 5.749, 3.292], [4.521, 2.022, 2.797], [1.685, 4.589, 2.951], [10.372, 0.465, 0.652], [8.994, 1.045, 9.294], [4.604, 7.446, 5.998], [9.835, 1.998, 6.945], [9.937, 6.468, 9.985], [5.625, 3.485, 8.382], [3.464, 6.104, 1.838], [3.045, 6.412, 10.046], [9.164, 4.953, 1.137], [10.813, 3.416, 1.982], [3.015, 0.0, 1.925], [1.741, 7.282, 3.382], [0.22, 7.173, 8.181], [7.831, 9.276, 2.024], [6.797, 0.379, 3.453], [6.599, 2.005, 10.383], [9.03, 9.753, 5.919], [5.255, 9.51, 2.287], [0.077, 0.407, 5.217], [9.28, 4.652, 4.176], [0.761, 5.014, 9.075], [6.997, 3.141, 3.843], [0.457, 9.263, 1.966], [0.578, 8.647, 5.85], [4.22, 8.867, 8.518], [5.236, 0.379, 8.586], [6.388, 9.637, 6.694], [7.044, 9.887, 10.515], [7.163, 4.721, 5.889], [9.711, 2.984, 10.859], [9.434, 8.953, 0.117], [7.519, 7.267, 0.29], [9.726, 4.694, 6.812], [10.052, 7.12, 2.717], [4.634, 4.88, 6.781], [4.502, 10.555, 10.735], [2.587, 0.066, 8.851], [8.074, 3.322, 8.448], [7.914, 6.148, 8.454]], "Si": [[0.583, 7.658, 2.296], [3.108, 1.296, 2.917], [10.801, 9.806, 0.554], [6.703, 9.752, 3.054], [6.725, 3.364, 9.558], [3.814, 6.065, 6.07], [1.208, 0.645, 8.275], [10.161, 1.52, 10.342], [7.508, 4.549, 4.352], [8.6, 1.812, 7.916], [2.788, 6.958, 0.604], [7.639, 8.941, 5.831], [3.986, 10.307, 9.134], [4.021, 9.815, 1.3], [10.441, 4.609, 5.39], [7.836, 8.811, 0.486], [10.642, 9.976, 6.123], [0.245, 1.823, 6.004], [2.606, 5.892, 3.211]]}}, "structure_relaxed_by_dft": {"cubic_cell_side_angstrom": 10.892, "positions_angstrom": {"Al": [[4.719, 8.87, 6.845], [2.413, 5.418, 8.75], [10.223, 8.286, 9.41], [6.167, 0.372, 10.138], [8.082, 4.779, 7.318], [8.238, 5.872, 10.459], [5.864, 0.466, 6.88], [0.904, 7.073, 6.498], [5.913, 1.834, 3.807], [8.946, 5.823, 2.704]], "B": [[9.908, 3.804, 1.032], [3.949, 0.498, 5.352], [8.158, 7.387, 7.858], [1.16, 3.416, 2.53], [10.883, 6.061, 9.067], [4.496, 4.097, 7.922]], "O": [[0.152, 10.434, 7.664], [7.024, 4.628, 10.42], [7.369, 1.191, 7.145], [0.649, 9.327, 10.09], [2.983, 0.658, 4.438], [3.318, 8.487, 0.752], [1.175, 6.966, 0.92], [4.005, 10.407, 6.3], [3.443, 5.616, 4.556], [5.115, 1.315, 5.441], [0.493, 5.881, 5.315], [3.332, 3.986, 8.561], [6.981, 8.804, 4.352], [0.327, 3.19, 5.129], [8.741, 8.418, 8.482], [2.485, 6.316, 7.069], [0.614, 1.56, 9.455], [1.525, 1.643, 6.99], [1.814, 2.221, 2.62], [7.795, 7.471, 6.52], [7.31, 5.765, 3.296], [4.509, 2.011, 2.802], [1.681, 4.592, 2.949], [10.37, 0.471, 0.647], [8.992, 1.033, 9.282], [4.607, 7.428, 5.995], [9.828, 2.001, 6.933], [9.928, 6.46, 9.978], [5.623, 3.476, 8.389], [3.475, 6.097, 1.831], [3.039, 6.393, 10.027], [9.141, 4.954, 1.141], [10.794, 3.43, 1.984], [3.002, 10.891, 1.912], [1.756, 7.281, 3.381], [0.235, 7.168, 8.181], [7.83, 9.31, 2.014], [6.771, 0.378, 3.485], [6.6, 1.991, 10.383], [9.021, 9.744, 5.908], [5.248, 9.498, 2.287], [0.076, 0.411, 5.2], [9.263, 4.663, 4.174], [0.754, 4.988, 9.059], [6.983, 3.146, 3.846], [0.468, 9.259, 1.97], [0.584, 8.644, 5.844], [4.211, 8.854, 8.511], [5.232, 0.374, 8.573], [6.378, 9.628, 6.681], [7.046, 9.87, 10.482], [7.155, 4.727, 5.897], [9.711, 2.996, 10.835], [9.439, 8.944, 0.119], [7.524, 7.264, 0.307], [9.714, 4.7, 6.81], [10.046, 7.112, 2.716], [4.631, 4.859, 6.777], [4.506, 10.543, 10.726], [2.585, 0.07, 8.846], [8.071, 3.313, 8.445], [7.909, 6.141, 8.457]], "Si": [[0.59, 7.653, 2.298], [3.09, 1.292, 2.913], [10.802, 9.802, 0.557], [6.695, 9.748, 3.055], [6.724, 3.355, 9.562], [3.817, 6.047, 6.064], [1.213, 0.657, 8.26], [10.155, 1.526, 10.327], [7.489, 4.559, 4.355], [8.594, 1.804, 7.905], [2.793, 6.945, 0.597], [7.629, 8.931, 5.822], [3.98, 10.296, 9.128], [4.014, 9.805, 1.298], [10.428, 4.618, 5.384], [7.839, 8.811, 0.485], [10.633, 9.973, 6.112], [0.245, 1.828, 5.987], [2.613, 5.884, 3.204]]}}, "run_times": ["melt and quench on the learned potential PET-MAD-S 1.6 (with VASP's single points, to correct its pressure), 6 runs (97 atoms): 4,519 to 4,938 s each on 4 vCPUs (Intel Xeon).", "r²SCAN+rVV10 relaxation in VASP, 6 runs (97 atoms): 233 to 867 s each on 16 vCPUs (AMD EPYC, Intel Xeon).", "r²SCAN response to a field in VASP, 4 runs (97 atoms): 610 to 1,433 s each on 16 vCPUs (AMD EPYC, Intel Xeon).", "r²SCAN+rVV10 force constants in VASP, 4 runs (97 atoms): 387 to 766 s each on 16 vCPUs (AMD EPYC).", "r²SCAN+rVV10 elastic constants in VASP, 6 runs (97 atoms): 587 to 1,064 s each on 16 vCPUs (AMD EPYC, Intel Xeon).", "HSE06 levels in VASP, 4 runs (97 atoms): 97 to 496 s each on 16 vCPUs (AMD EPYC).", "r²SCAN optical spectrum in VASP, 4 runs (97 atoms): 393 to 819 s each on 16 vCPUs (AMD EPYC).", "r²SCAN response to a field in VASP (again, by damped steps, as the Born charges had missed their sum rule), 2 runs (97 atoms): 1,692 to 2,587 s each on 16 vCPUs (AMD EPYC)."]}